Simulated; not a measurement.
{"formula": "NdZnSbO", "space_group": "P4/nmm", "property": "band gap under pressure", "method": {"name": "r²SCAN, from cells of slightly less and more volume with the shape and atoms relaxed, at 0 K", "program": "our DFT code", "known_error": "In our tests of r²SCAN on nine mostly stiff crystals without moments, the gap's dE/d ln V was on average 1.0 eV from the measured one and its dE/dP 7 meV per GPa, though a soft crystal's error per GPa can be many times that; none of those tests used our PAW files with 4f in the core."}, "notes": ["With 4f held in the core, the band edges are those of the other electrons, and the real crystal may have a 4f level between them.", "The remaining notes are on the crystal's structure and ground state.", "Nd is calculated as trivalent, with its 4f electrons held in the core, so their moment and levels are left out. Its PAW file is pslibrary's, regenerated with an added f projector that was set by agreement with VASP.", "The ground state's band edges weren't searched for again with spin–orbit coupling, so its gap with that may be too wide. The ground state's two gaps alone don't show whether spin–orbit coupling has inverted the bands.", "With spin–orbit coupling a gap in r²SCAN is usually too narrow, unless the bands are inverted, so it needn't be nearer the real one than the gap without.", "The ground state's values with spin–orbit coupling are our DFT code's without it, plus the changes that VASP finds in r²SCAN, since our DFT code can't add it with our PAW files that hold 4f electrons in the core."], "caution": "Some of these results are doubtful; see the notes after them.", "structure": {"origin_choice": 2, "cell": {"a": 4.171, "c": 9.57}, "sites": [["Nd", "2c", 0.25, 0.25, 0.3829], ["Zn", "2a", 0.75, 0.25, 0], ["Sb", "2c", 0.25, 0.25, 0.8191], ["O", "2b", 0.75, 0.25, 0.5]], "relaxed_in": "r²SCAN", "starting_structure": "a calculated one from the Materials Project"}, "values": {"gap_slope_with_pressure_meV_per_GPa": 0.2, "gap_slope_with_log_volume_eV": -0.01, "least_direct_gap_slope_with_log_volume_eV": 0.09, "hydrostatic_bulk_modulus_GPa": 67.9}, "ground_state": {"method": "r²SCAN", "program": "our DFT code", "energy_above_hull_meV_per_atom": 0, "band_gap_eV": 0.46, "band_gap_with_spin_orbit_eV": 0.22, "magnetic_order_without_4f_moments": "none"}, "notes_on_the_results": {"notes": ["With 2% less and more volume (steps of 0.02 in ln V), and the shape and atoms relaxed, the pressure changes by +1.42 and −1.30 GPa, which is a bulk modulus of 67.9 GPa. Each 1% of volume changes a by 0.25% and c by 0.50%.", "The r²SCAN gap changes by −2 meV when squeezed and by −3 meV when stretched, so dE/d ln V is −0.01 eV and dE/dP is 0.2 meV per GPa. The two sides differ, so that slope is rough.", "The least direct gap changes by −4 meV when squeezed and by −1 meV when stretched, so its dE/d ln V is 0.09 eV and its dE/dP is −1.3 meV per GPa. The two sides differ, so that slope is rough.", "A slope of under 1 eV in the volume is within the method's error, so even its sign is unsure.", "Spin–orbit coupling more than halves the gap in r²SCAN, so these values, which leave it out, may be far off.", "The remaining notes are on the crystal's structure and ground state.", "Without spin–orbit coupling, a narrow gap in r²SCAN of a compound of Sb, Te, Hg or Tl can be too wide as well as too narrow."]}, "run_times": {"this_property": ["Our DFT code, r²SCAN relaxation in a fixed cell, 5 runs (8 atoms, 256 k-points): from 15 s (1 step) to 27 s (3 steps) on 4 vCPUs (AMD EPYC), summing to 1.8 min.", "Our DFT code, r²SCAN single point with band energies, 3 runs (8 atoms, 128 k-points, bands at 31 k-points): 10 to 12 s each on 4 vCPUs (AMD EPYC), summing to 32 s.", "Together these used 9.4 vCPU-minutes."]}}